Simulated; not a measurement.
{"material": "amorphous Hf₀.₈Ga₀.₂O₁.₉ on GaN", "family": "amorphous insulators on GaN and silicon carbide", "design": {"channel": "GaN", "host": "Hf", "guest": "Ga", "share": 0.2, "nitrogen": 0}, "what": "one periodic stack of amorphous Hf₀.₈Ga₀.₂O₁.₉ and GaN(0001), with two interfaces", "formula": "Ga128Hf32H18N120O85", "method": "Quenched from the melt with the learned potential PET-MAD, and partly relaxed in r²SCAN with the channel's inner planes held. The barriers use this stack's line-up, HSE06 edges for the channel, and dielectric-dependent PBE0 edges for the vibrating glass. The channel is two mirrored halves, whose backs are capped with hydrogen and face each other across a gap.", "check_against_measurements": {"summary": "Barriers for holes were compared with 18 photoemission values from three groups, mostly of simple oxides on GaN. A change of insulator within one group's values was 0.63 eV off, against 1.03 eV for predicting no change, but among the metal oxides alone it was hardly better than predicting no change. Barriers for electrons failed the same check (1.6 eV off, no better than no change), and oxynitrides, the interface's own dipole and the other properties are unchecked.", "properties": {"barrier for holes": {"bar": "missed, with an error in a change of 0.63 eV, where 0.5 was allowed and predicting no change gives 1.03", "least_change_taken_as_resolved": "0.65 eV"}}, "failed": {"barrier for electrons": "an error in a change of 1.63 eV, against a bar of 0.50 and 1.60 for predicting no change"}}, "known_limit": "Against 12 measured cases on GaN and SiC, ten of this method's conduction edges were within about 0.8 eV, as often high as low. MgO's was about 3 eV too low, and that of an oxide of Al and Ti 1.5 eV too high. So a change in the barrier for electrons between insulators was no better than predicting none.", "caveats": ["By our own rule, a cell is partly crystallised if its cations' strongest Bragg peak is over half a perfect crystal's. Glassy ones have 0.15 to 0.4 of it, and some lie between.", "The hybrid's gaps of these glasses can miss those of real films by about 2 eV either way. Silica's is 9.9 eV against a measured 8.9 (Afanas'ev and Stesmans, 2000), and MgO's barriers on GaN are 2.3 eV for holes and 0.1 for electrons, against a measured 1.2 and 2.8 (Supardan and colleagues, 2019)."], "against_photoemission": "This very pair wasn't compared. In the check's HfO₂ on GaN, the barrier for holes is 0.31 eV above the median of 2 series of measurements (whose values span 1.3 eV). This design may miss by another amount.", "quench_ps": 13.8, "partly_crystallised": false, "strongest_bragg_peak_of_the_cations": 0.382, "barriers_ev": {"electrons": 1.949, "holes": 0.617}, "r2scan_gap_at_one_k_point_ev": 2.428, "largest_force_left_ev_angstrom": 0.067, "structure_from_learned_potential": {"lattice_angstrom": [[9.567, 5.524, 0.0], [-9.567, 5.524, 0.0], [0.0, 0.0, 46.494]], "sites_fractional": [["Ga", 0.994, 0.5032, 0.6], ["Ga", 0.1603, 0.8343, 0.6025], ["Ga", 0.9998, 0.0049, 0.6042], ["Ga", 0.1697, 0.342, 0.6039], ["Ga", 0.3331, 0.6745, 0.6016], ["Ga", 0.3301, 0.1653, 0.6035], ["Ga", 0.496, 0.5005, 0.6042], ["Ga", 0.6664, 0.8361, 0.6033], ["Ga", 0.5037, 0.0036, 0.6039], ["Ga", 0.6636, 0.3347, 0.6026], ["Ga", 0.8297, 0.6678, 0.6017], ["Ga", 0.8369, 0.1745, 0.6039], ["N", 0.1639, 0.6694, 0.5888], ["N", 0.3329, 0.9985, 0.5905], ["N", 0.1656, 0.1717, 0.5906], ["N", 0.3346, 0.5072, 0.5897], ["N", 0.5031, 0.8383, 0.589], ["N", 0.4963, 0.3345, 0.5896], ["N", 0.6621, 0.6673, 0.59], ["N", 0.8323, 0.0048, 0.5904], ["N", 0.6683, 0.1701, 0.5895], ["N", 0.8265, 0.5012, 0.5882], ["N", 0.9967, 0.837, 0.589], ["N", 0.0021, 0.3382, 0.5892], ["Ga", 0.1667, 0.6673, 0.547], ["Ga", 0.3338, 0.9999, 0.5479], ["Ga", 0.1665, 0.1673, 0.5481], ["Ga", 0.3337, 0.5006, 0.5477], ["Ga", 0.501, 0.8345, 0.5473], ["Ga", 0.4996, 0.3336, 0.5477], ["Ga", 0.6654, 0.6664, 0.5477], ["Ga", 0.8333, 0.0008, 0.548], ["Ga", 0.6671, 0.167, 0.5477], ["Ga", 0.8318, 0.4998, 0.5467], ["Ga", 0.9997, 0.8341, 0.5473], ["Ga", 0.0004, 0.3332, 0.5474], ["N", 0.0, 0.5, 0.5338], ["N", 0.1667, 0.8333, 0.5338], ["N", 0.0, 0.0, 0.5338], ["N", 0.1667, 0.3333, 0.5338], ["N", 0.3333, 0.6667, 0.5338], ["N", 0.3333, 0.1667, 0.5338], ["N", 0.5, 0.5, 0.5338], ["N", 0.6667, 0.8333, 0.5338], ["N", 0.5, 0.0, 0.5338], ["N", 0.6667, 0.3333, 0.5338], ["N", 0.8333, 0.6667, 0.5338], ["N", 0.8333, 0.1667, 0.5338], ["Ga", 0.0, 0.5, 0.4917], ["Ga", 0.1667, 0.8333, 0.4917], ["Ga", 0.0, 0.0, 0.4917], ["Ga", 0.1667, 0.3333, 0.4917], ["Ga", 0.3333, 0.6667, 0.4917], ["Ga", 0.3333, 0.1667, 0.4917], ["Ga", 0.5, 0.5, 0.4917], ["Ga", 0.6667, 0.8333, 0.4917], ["Ga", 0.5, 0.0, 0.4917], ["Ga", 0.6667, 0.3333, 0.4917], ["Ga", 0.8333, 0.6667, 0.4917], ["Ga", 0.8333, 0.1667, 0.4917], ["N", 0.1667, 0.6667, 0.478], ["N", 0.3333, 1.0, 0.478], ["N", 0.1667, 0.1667, 0.478], ["N", 0.3333, 0.5, 0.478], ["N", 0.5, 0.8333, 0.478], ["N", 0.5, 0.3333, 0.478], ["N", 0.6667, 0.6667, 0.478], ["N", 0.8333, 1.0, 0.478], ["N", 0.6667, 0.1667, 0.478], ["N", 0.8333, 0.5, 0.478], ["N", 0.0, 0.8333, 0.478], ["N", 1.0, 0.3333, 0.478], ["Ga", 0.1667, 0.6667, 0.4359], ["Ga", 0.3333, 1.0, 0.4359], ["Ga", 0.1667, 0.1667, 0.4359], ["Ga", 0.3333, 0.5, 0.4359], ["Ga", 0.5, 0.8333, 0.4359], ["Ga", 0.5, 0.3333, 0.4359], ["Ga", 0.6667, 0.6667, 0.4359], ["Ga", 0.8333, 1.0, 0.4359], ["Ga", 0.6667, 0.1667, 0.4359], ["Ga", 0.8333, 0.5, 0.4359], ["Ga", 0.0, 0.8333, 0.4359], ["Ga", 1.0, 0.3333, 0.4359], ["N", 0.0, 0.5, 0.4221], ["N", 0.1667, 0.8333, 0.4221], ["N", 0.0, 0.0, 0.4221], ["N", 0.1667, 0.3333, 0.4221], ["N", 0.3333, 0.6667, 0.4221], ["N", 0.3333, 0.1667, 0.4221], ["N", 0.5, 0.5, 0.4221], ["N", 0.6667, 0.8333, 0.4221], ["N", 0.5, 0.0, 0.4221], ["N", 0.6667, 0.3333, 0.4221], ["N", 0.8333, 0.6667, 0.4221], ["N", 0.8333, 0.1667, 0.4221], ["Ga", 0.0, 0.5, 0.38], ["Ga", 0.1667, 0.8333, 0.38], ["Ga", 0.0, 0.0, 0.38], ["Ga", 0.1667, 0.3333, 0.38], ["Ga", 0.3333, 0.6667, 0.38], ["Ga", 0.3333, 0.1667, 0.38], ["Ga", 0.5, 0.5, 0.38], ["Ga", 0.6667, 0.8333, 0.38], ["Ga", 0.5, 0.0, 0.38], ["Ga", 0.6667, 0.3333, 0.38], ["Ga", 0.8333, 0.6667, 0.38], ["Ga", 0.8333, 0.1667, 0.38], ["N", 0.1667, 0.6667, 0.3663], ["N", 0.3333, 1.0, 0.3663], ["N", 0.1667, 0.1667, 0.3663], ["N", 0.3333, 0.5, 0.3663], ["N", 0.5, 0.8333, 0.3663], ["N", 0.5, 0.3333, 0.3663], ["N", 0.6667, 0.6667, 0.3663], ["N", 0.8333, 1.0, 0.3663], ["N", 0.6667, 0.1667, 0.3663], ["N", 0.8333, 0.5, 0.3663], ["N", 0.0, 0.8333, 0.3663], ["N", 1.0, 0.3333, 0.3663], ["H", 0.3333, 1.0, 0.3443], ["H", 0.1667, 0.1667, 0.3443], ["H", 0.3333, 0.5, 0.3443], ["H", 0.5, 0.8333, 0.3443], ["H", 0.6667, 0.6667, 0.3443], ["H", 0.6667, 0.1667, 0.3443], ["H", 0.8333, 0.5, 0.3443], ["H", 0.0, 0.8333, 0.3443], ["H", 1.0, 0.3333, 0.3443], ["Ga", 0.9971, 0.4926, 0.9998], ["Ga", 0.1623, 0.8245, 0.9999], ["Ga", 0.9986, 0.9889, 0.9995], ["Ga", 0.1631, 0.3189, 0.0006], ["Ga", 0.3312, 0.66, 0.0004], ["Ga", 0.3319, 0.1597, 0.9995], ["Ga", 0.5, 0.4949, 0.0072], ["Ga", 0.6629, 0.8252, 0.001], ["Ga", 0.4975, 0.9945, 0.0009], ["Ga", 0.6699, 0.3272, 0.9981], ["Ga", 0.8261, 0.6581, 0.9991], ["Ga", 0.8311, 0.1571, 0.9996], ["N", 0.1635, 0.6584, 0.0138], ["N", 0.3299, 0.9928, 0.0138], ["N", 0.1654, 0.1562, 0.014], ["N", 0.3297, 0.4899, 0.0143], ["N", 0.4963, 0.8268, 0.014], ["N", 0.5028, 0.3281, 0.0133], ["N", 0.6636, 0.6623, 0.0157], ["N", 0.8323, 0.992, 0.0136], ["N", 0.6665, 0.1613, 0.014], ["N", 0.8318, 0.4943, 0.0129], ["N", 0.9937, 0.8222, 0.0137], ["N", 0.9982, 0.3255, 0.0136], ["Ga", 0.1658, 0.6657, 0.0557], ["Ga", 0.3327, 0.9987, 0.0557], ["Ga", 0.1664, 0.165, 0.0558], ["Ga", 0.3315, 0.4989, 0.0567], ["Ga", 0.4996, 0.8327, 0.0559], ["Ga", 0.5008, 0.3309, 0.0562], ["Ga", 0.6681, 0.6678, 0.0572], ["Ga", 0.8339, 0.9996, 0.0556], ["Ga", 0.6672, 0.1663, 0.0557], ["Ga", 0.8332, 0.4994, 0.0552], ["Ga", 0.9992, 0.832, 0.0555], ["Ga", 0.9994, 0.3323, 0.0556], ["N", 0.0, 0.5, 0.0696], ["N", 0.1667, 0.8333, 0.0696], ["N", 0.0, 0.0, 0.0696], ["N", 0.1667, 0.3333, 0.0696], ["N", 0.3333, 0.6667, 0.0696], ["N", 0.3333, 0.1667, 0.0696], ["N", 0.5, 0.5, 0.0696], ["N", 0.6667, 0.8333, 0.0696], ["N", 0.5, 0.0, 0.0696], ["N", 0.6667, 0.3333, 0.0696], ["N", 0.8333, 0.6667, 0.0696], ["N", 0.8333, 0.1667, 0.0696], ["Ga", 0.0, 0.5, 0.1117], ["Ga", 0.1667, 0.8333, 0.1117], ["Ga", 0.0, 0.0, 0.1117], ["Ga", 0.1667, 0.3333, 0.1117], ["Ga", 0.3333, 0.6667, 0.1117], ["Ga", 0.3333, 0.1667, 0.1117], ["Ga", 0.5, 0.5, 0.1117], ["Ga", 0.6667, 0.8333, 0.1117], ["Ga", 0.5, 0.0, 0.1117], ["Ga", 0.6667, 0.3333, 0.1117], ["Ga", 0.8333, 0.6667, 0.1117], ["Ga", 0.8333, 0.1667, 0.1117], ["N", 0.1667, 0.6667, 0.1255], ["N", 0.3333, 1.0, 0.1255], ["N", 0.1667, 0.1667, 0.1255], ["N", 0.3333, 0.5, 0.1255], ["N", 0.5, 0.8333, 0.1255], ["N", 0.5, 0.3333, 0.1255], ["N", 0.6667, 0.6667, 0.1255], ["N", 0.8333, 1.0, 0.1255], ["N", 0.6667, 0.1667, 0.1255], ["N", 0.8333, 0.5, 0.1255], ["N", 0.0, 0.8333, 0.1255], ["N", 1.0, 0.3333, 0.1255], ["Ga", 0.1667, 0.6667, 0.1676], ["Ga", 0.3333, 1.0, 0.1676], ["Ga", 0.1667, 0.1667, 0.1676], ["Ga", 0.3333, 0.5, 0.1676], ["Ga", 0.5, 0.8333, 0.1676], ["Ga", 0.5, 0.3333, 0.1676], ["Ga", 0.6667, 0.6667, 0.1676], ["Ga", 0.8333, 1.0, 0.1676], ["Ga", 0.6667, 0.1667, 0.1676], ["Ga", 0.8333, 0.5, 0.1676], ["Ga", 0.0, 0.8333, 0.1676], ["Ga", 1.0, 0.3333, 0.1676], ["N", 0.0, 0.5, 0.1813], ["N", 0.1667, 0.8333, 0.1813], ["N", 0.0, 0.0, 0.1813], ["N", 0.1667, 0.3333, 0.1813], ["N", 0.3333, 0.6667, 0.1813], ["N", 0.3333, 0.1667, 0.1813], ["N", 0.5, 0.5, 0.1813], ["N", 0.6667, 0.8333, 0.1813], ["N", 0.5, 0.0, 0.1813], ["N", 0.6667, 0.3333, 0.1813], ["N", 0.8333, 0.6667, 0.1813], ["N", 0.8333, 0.1667, 0.1813], ["Ga", 0.0, 0.5, 0.2234], ["Ga", 0.1667, 0.8333, 0.2234], ["Ga", 0.0, 0.0, 0.2234], ["Ga", 0.1667, 0.3333, 0.2234], ["Ga", 0.3333, 0.6667, 0.2234], ["Ga", 0.3333, 0.1667, 0.2234], ["Ga", 0.5, 0.5, 0.2234], ["Ga", 0.6667, 0.8333, 0.2234], ["Ga", 0.5, 0.0, 0.2234], ["Ga", 0.6667, 0.3333, 0.2234], ["Ga", 0.8333, 0.6667, 0.2234], ["Ga", 0.8333, 0.1667, 0.2234], ["N", 0.1667, 0.6667, 0.2372], ["N", 0.3333, 1.0, 0.2372], ["N", 0.1667, 0.1667, 0.2372], ["N", 0.3333, 0.5, 0.2372], ["N", 0.5, 0.8333, 0.2372], ["N", 0.5, 0.3333, 0.2372], ["N", 0.6667, 0.6667, 0.2372], ["N", 0.8333, 1.0, 0.2372], ["N", 0.6667, 0.1667, 0.2372], ["N", 0.8333, 0.5, 0.2372], ["N", 0.0, 0.8333, 0.2372], ["N", 1.0, 0.3333, 0.2372], ["H", 0.3333, 1.0, 0.2591], ["H", 0.1667, 0.1667, 0.2591], ["H", 0.3333, 0.5, 0.2591], ["H", 0.5, 0.8333, 0.2591], ["H", 0.6667, 0.6667, 0.2591], ["H", 0.6667, 0.1667, 0.2591], ["H", 0.8333, 0.5, 0.2591], ["H", 0.0, 0.8333, 0.2591], ["H", 1.0, 0.3333, 0.2591], ["Hf", 0.4667, 0.3045, 0.6649], ["O", 0.2338, 0.7667, 0.7506], ["O", 0.809, 0.9449, 0.9193], ["O", 0.2515, 0.995, 0.8557], ["Hf", 0.8411, 0.841, 0.6648], ["O", 0.6895, 0.987, 0.8144], ["O", 0.4233, 0.0922, 0.7437], ["O", 0.8252, 0.1385, 0.9595], ["O", 0.6744, 0.1398, 0.9148], ["O", 0.3558, 0.2854, 0.8419], ["O", 0.4204, 0.0026, 0.803], ["Ga", 0.3309, 0.4707, 0.6719], ["O", 0.3651, 0.7633, 0.8584], ["O", 0.3378, 0.9867, 0.913], ["Hf", 0.4895, 0.1533, 0.9361], ["O", 0.1357, 0.7551, 0.8928], ["Ga", 0.2382, 0.771, 0.6629], ["O", 0.1777, 0.3868, 0.643], ["Hf", 0.6845, 0.1837, 0.6678], ["O", 0.513, 0.0031, 0.9611], ["O", 0.5423, 0.0102, 0.6434], ["O", 0.1632, 0.5333, 0.7991], ["O", 0.0083, 0.1609, 0.8755], ["Ga", 0.5532, 0.26, 0.7323], ["O", 0.8708, 0.9565, 0.7588], ["Hf", 0.1198, 0.8758, 0.9252], ["O", 0.0914, 0.9419, 0.7512], ["O", 0.9797, 0.9923, 0.6433], ["O", 0.8432, 0.2295, 0.8514], ["O", 0.5259, 0.0301, 0.8614], ["Hf", 0.3357, 0.3947, 0.7429], ["O", 0.4711, 0.4725, 0.644], ["Hf", 0.9334, 0.61, 0.88], ["O", 0.5585, 0.2313, 0.6929], ["Hf", 0.9833, 0.3744, 0.8164], ["Hf", 0.6983, 0.5064, 0.7705], ["O", 0.9901, 0.2892, 0.9197], ["O", 0.1742, 0.4443, 0.6961], ["O", 0.148, 0.2295, 0.7493], ["Hf", 0.0248, 0.4021, 0.6662], ["O", 0.4341, 0.6496, 0.6877], ["O", 0.5247, 0.4088, 0.7425], ["O", 0.5989, 0.8858, 0.7552], ["Hf", 0.5049, 0.4043, 0.8745], ["O", 0.7373, 0.3831, 0.741], ["O", 0.6545, 0.0143, 0.6929], ["Hf", 0.9943, 0.1053, 0.9306], ["O", 0.4794, 0.5705, 0.8533], ["O", 0.3291, 0.1558, 0.6427], ["O", 0.094, 0.6166, 0.6833], ["Hf", 0.9025, 0.8057, 0.7345], ["O", 0.1346, 0.8078, 0.8003], ["Ga", 0.8288, 0.305, 0.938], ["O", 0.5588, 0.6005, 0.9083], ["O", 0.7254, 0.5549, 0.8709], ["Hf", 0.6395, 0.9592, 0.9362], ["O", 0.9683, 0.5102, 0.6393], ["Hf", 0.2744, 0.956, 0.7668], ["Hf", 0.7515, 0.0074, 0.731], ["Hf", 0.064, 0.627, 0.7764], ["O", 0.8911, 0.4567, 0.7939], ["O", 0.6774, 0.3029, 0.9585], ["O", 0.0067, 0.9807, 0.9601], ["O", 0.9754, 0.1908, 0.8038], ["Hf", 0.1595, 0.4656, 0.9424], ["O", 0.9961, 0.5018, 0.8529], ["Hf", 0.3317, 0.5171, 0.8169], ["O", 0.825, 0.6701, 0.6418], ["O", 0.3495, 0.5758, 0.7433], ["O", 0.6668, 0.8243, 0.6445], ["O", 0.3651, 0.352, 0.6956], ["Hf", 0.8666, 0.0372, 0.8387], ["O", 0.2498, 0.1019, 0.7922], ["Hf", 0.4386, 0.1959, 0.8155], ["O", 0.3474, 0.725, 0.6403], ["Hf", 0.4197, 0.6501, 0.8881], ["O", 0.5877, 0.2994, 0.8479], ["O", 0.7565, 0.6277, 0.9627], ["O", 0.3531, 0.8329, 0.6938], ["O", 0.743, 0.8624, 0.8621], ["O", 0.3494, 0.4095, 0.7872], ["O", 0.8442, 0.1929, 0.7459], ["Ga", 0.9645, 0.6555, 0.6621], ["O", 0.6493, 0.8099, 0.9614], ["Ga", 0.3267, 0.8981, 0.878], ["O", 0.3613, 0.1719, 0.961], ["O", 0.216, 0.5218, 0.9006], ["Ga", 0.1005, 0.893, 0.8304], ["O", 0.9245, 0.745, 0.6927], ["O", 0.8612, 0.4043, 0.8993], ["O", 0.1174, 0.048, 0.9081], ["Hf", 0.6707, 0.7978, 0.7832], ["O", 0.703, 0.6874, 0.7517], ["O", 0.642, 0.3154, 0.6423], ["Hf", 0.2493, 0.6377, 0.7189], ["O", 0.9115, 0.737, 0.913], ["O", 0.6593, 0.6085, 0.8047], ["Ga", 0.8853, 0.3603, 0.7327], ["Hf", 0.4954, 0.9019, 0.8255], ["O", 0.9086, 0.6531, 0.7583], ["O", 0.0551, 0.5123, 0.7401], ["Hf", 0.1903, 0.156, 0.8694], ["Hf", 0.0641, 0.0947, 0.7791], ["O", 0.8376, 0.8688, 0.8111], ["O", 0.5531, 0.2851, 0.9017], ["O", 0.1602, 0.3966, 0.8441], ["O", 0.1265, 0.8135, 0.6426], ["O", 0.1501, 0.2974, 0.9605], ["Hf", 0.7442, 0.7053, 0.8424], ["O", 0.8584, 0.322, 0.6927], ["O", 0.3105, 0.6188, 0.9623], ["O", 0.5766, 0.3221, 0.7902], ["O", 0.988, 0.4604, 0.9594], ["O", 0.8573, 0.2189, 0.6434], ["Hf", 0.6725, 0.2234, 0.8745], ["Hf", 0.7346, 0.7266, 0.9307], ["O", 0.9463, 0.7439, 0.8475], ["O", 0.0619, 0.0417, 0.833], ["O", 0.1462, 0.8093, 0.9613], ["O", 0.5004, 0.8234, 0.9097], ["Hf", 0.0288, 0.3633, 0.8784], ["Hf", 0.5178, 0.8378, 0.6701], ["O", 0.819, 0.8993, 0.7043], ["O", 0.4764, 0.7227, 0.806], ["O", 0.3169, 0.3226, 0.8934]]}, "structure_after_r2scan": {"lattice_angstrom": [[9.567, 5.524, 0.0], [-9.567, 5.524, 0.0], [0.0, 0.0, 46.494]], "sites_fractional": [["Ga", 0.9953, 0.5059, 0.6005], ["Ga", 0.1621, 0.8374, 0.6026], ["Ga", 0.0015, 0.0076, 0.6041], ["Ga", 0.1712, 0.3456, 0.6042], ["Ga", 0.335, 0.678, 0.602], ["Ga", 0.3317, 0.1683, 0.604], ["Ga", 0.4976, 0.5033, 0.6042], ["Ga", 0.6684, 0.8391, 0.6035], ["Ga", 0.5058, 0.0068, 0.6042], ["Ga", 0.6645, 0.3375, 0.6028], ["Ga", 0.8311, 0.6707, 0.6022], ["Ga", 0.8385, 0.178, 0.6044], ["N", 0.1654, 0.6722, 0.5889], ["N", 0.3347, 0.0017, 0.5906], ["N", 0.1676, 0.1751, 0.5907], ["N", 0.3364, 0.5105, 0.5897], ["N", 0.5052, 0.8414, 0.5891], ["N", 0.4973, 0.3369, 0.5895], ["N", 0.6639, 0.6703, 0.5901], ["N", 0.834, 0.008, 0.5905], ["N", 0.67, 0.1733, 0.5896], ["N", 0.8279, 0.5041, 0.5884], ["N", 0.9982, 0.8395, 0.589], ["N", 0.0036, 0.3414, 0.5893], ["Ga", 0.1668, 0.6675, 0.5472], ["Ga", 0.3341, 0.0003, 0.5481], ["Ga", 0.1668, 0.1679, 0.5483], ["Ga", 0.3339, 0.5011, 0.5478], ["Ga", 0.5013, 0.8349, 0.5475], ["Ga", 0.4996, 0.3338, 0.5478], ["Ga", 0.6657, 0.6667, 0.5479], ["Ga", 0.8334, 0.0012, 0.5482], ["Ga", 0.6674, 0.1673, 0.5479], ["Ga", 0.8318, 0.5001, 0.5469], ["Ga", 0.9997, 0.8343, 0.5474], ["Ga", 0.0005, 0.3336, 0.5476], ["N", 0.0, 0.5, 0.5338], ["N", 0.1667, 0.8333, 0.5338], ["N", 0.0, 0.0, 0.5338], ["N", 0.1667, 0.3333, 0.5338], ["N", 0.3333, 0.6667, 0.5338], ["N", 0.3333, 0.1667, 0.5338], ["N", 0.5, 0.5, 0.5338], ["N", 0.6667, 0.8333, 0.5338], ["N", 0.5, 0.0, 0.5338], ["N", 0.6667, 0.3333, 0.5338], ["N", 0.8333, 0.6667, 0.5338], ["N", 0.8333, 0.1667, 0.5338], ["Ga", 0.0, 0.5, 0.4917], ["Ga", 0.1667, 0.8333, 0.4917], ["Ga", 0.0, 0.0, 0.4917], ["Ga", 0.1667, 0.3333, 0.4917], ["Ga", 0.3333, 0.6667, 0.4917], ["Ga", 0.3333, 0.1667, 0.4917], ["Ga", 0.5, 0.5, 0.4917], ["Ga", 0.6667, 0.8333, 0.4917], ["Ga", 0.5, 0.0, 0.4917], ["Ga", 0.6667, 0.3333, 0.4917], ["Ga", 0.8333, 0.6667, 0.4917], ["Ga", 0.8333, 0.1667, 0.4917], ["N", 0.1667, 0.6667, 0.478], ["N", 0.3333, 1.0, 0.478], ["N", 0.1667, 0.1667, 0.478], ["N", 0.3333, 0.5, 0.478], ["N", 0.5, 0.8333, 0.478], ["N", 0.5, 0.3333, 0.478], ["N", 0.6667, 0.6667, 0.478], ["N", 0.8333, 1.0, 0.478], ["N", 0.6667, 0.1667, 0.478], ["N", 0.8333, 0.5, 0.478], ["N", 0.0, 0.8333, 0.478], ["N", 1.0, 0.3333, 0.478], ["Ga", 0.1667, 0.6667, 0.4359], ["Ga", 0.3333, 1.0, 0.4359], ["Ga", 0.1667, 0.1667, 0.4359], ["Ga", 0.3333, 0.5, 0.4359], ["Ga", 0.5, 0.8333, 0.4359], ["Ga", 0.5, 0.3333, 0.4359], ["Ga", 0.6667, 0.6667, 0.4359], ["Ga", 0.8333, 1.0, 0.4359], ["Ga", 0.6667, 0.1667, 0.4359], ["Ga", 0.8333, 0.5, 0.4359], ["Ga", 0.0, 0.8333, 0.4359], ["Ga", 1.0, 0.3333, 0.4359], ["N", 0.0, 0.5, 0.4221], ["N", 0.1667, 0.8333, 0.4221], ["N", 0.0, 0.0, 0.4221], ["N", 0.1667, 0.3333, 0.4221], ["N", 0.3333, 0.6667, 0.4221], ["N", 0.3333, 0.1667, 0.4221], ["N", 0.5, 0.5, 0.4221], ["N", 0.6667, 0.8333, 0.4221], ["N", 0.5, 0.0, 0.4221], ["N", 0.6667, 0.3333, 0.4221], ["N", 0.8333, 0.6667, 0.4221], ["N", 0.8333, 0.1667, 0.4221], ["Ga", 0.0, 0.5, 0.38], ["Ga", 0.1667, 0.8333, 0.38], ["Ga", 0.0, 0.0, 0.38], ["Ga", 0.1667, 0.3333, 0.38], ["Ga", 0.3333, 0.6667, 0.38], ["Ga", 0.3333, 0.1667, 0.38], ["Ga", 0.5, 0.5, 0.38], ["Ga", 0.6667, 0.8333, 0.38], ["Ga", 0.5, 0.0, 0.38], ["Ga", 0.6667, 0.3333, 0.38], ["Ga", 0.8333, 0.6667, 0.38], ["Ga", 0.8333, 0.1667, 0.38], ["N", 0.1667, 0.6667, 0.3663], ["N", 0.3333, 1.0, 0.3663], ["N", 0.1667, 0.1667, 0.3663], ["N", 0.3333, 0.5, 0.3663], ["N", 0.5, 0.8333, 0.3663], ["N", 0.5, 0.3333, 0.3663], ["N", 0.6667, 0.6667, 0.3663], ["N", 0.8333, 1.0, 0.3663], ["N", 0.6667, 0.1667, 0.3663], ["N", 0.8333, 0.5, 0.3663], ["N", 0.0, 0.8333, 0.3663], ["N", 1.0, 0.3333, 0.3663], ["H", 0.3333, 1.0, 0.3443], ["H", 0.1667, 0.1667, 0.3443], ["H", 0.3333, 0.5, 0.3443], ["H", 0.5, 0.8333, 0.3443], ["H", 0.6667, 0.6667, 0.3443], ["H", 0.6667, 0.1667, 0.3443], ["H", 0.8333, 0.5, 0.3443], ["H", 0.0, 0.8333, 0.3443], ["H", 1.0, 0.3333, 0.3443], ["Ga", 0.9998, 0.4948, 0.9997], ["Ga", 0.1646, 0.8268, 0.9996], ["Ga", 0.0008, 0.9912, 0.9994], ["Ga", 0.1654, 0.3208, 0.0005], ["Ga", 0.3336, 0.6621, 0.0005], ["Ga", 0.3344, 0.1612, 0.9993], ["Ga", 0.5024, 0.4967, 0.0066], ["Ga", 0.6656, 0.8274, 0.0007], ["Ga", 0.5002, 0.9966, 0.0005], ["Ga", 0.6724, 0.3289, 0.998], ["Ga", 0.8284, 0.6601, 0.9989], ["Ga", 0.8337, 0.1594, 0.9994], ["N", 0.1658, 0.6605, 0.0138], ["N", 0.3326, 0.9945, 0.0137], ["N", 0.168, 0.1582, 0.014], ["N", 0.3321, 0.4914, 0.0142], ["N", 0.4992, 0.829, 0.0138], ["N", 0.5052, 0.33, 0.0131], ["N", 0.6657, 0.6641, 0.0155], ["N", 0.8346, 0.9941, 0.0136], ["N", 0.6689, 0.163, 0.0139], ["N", 0.8341, 0.4962, 0.0128], ["N", 0.996, 0.8241, 0.0136], ["N", 0.0007, 0.3274, 0.0136], ["Ga", 0.166, 0.666, 0.0555], ["Ga", 0.333, 0.9988, 0.0555], ["Ga", 0.1666, 0.1652, 0.0557], ["Ga", 0.3318, 0.4989, 0.0565], ["Ga", 0.4999, 0.8332, 0.0557], ["Ga", 0.501, 0.3311, 0.056], ["Ga", 0.6682, 0.6681, 0.0569], ["Ga", 0.834, 0.9999, 0.0554], ["Ga", 0.6673, 0.1664, 0.0555], ["Ga", 0.8335, 0.4996, 0.0551], ["Ga", 0.9994, 0.8322, 0.0553], ["Ga", 0.9995, 0.3325, 0.0555], ["N", 0.0, 0.5, 0.0696], ["N", 0.1667, 0.8333, 0.0696], ["N", 0.0, 0.0, 0.0696], ["N", 0.1667, 0.3333, 0.0696], ["N", 0.3333, 0.6667, 0.0696], ["N", 0.3333, 0.1667, 0.0696], ["N", 0.5, 0.5, 0.0696], ["N", 0.6667, 0.8333, 0.0696], ["N", 0.5, 0.0, 0.0696], ["N", 0.6667, 0.3333, 0.0696], ["N", 0.8333, 0.6667, 0.0696], ["N", 0.8333, 0.1667, 0.0696], ["Ga", 0.0, 0.5, 0.1117], ["Ga", 0.1667, 0.8333, 0.1117], ["Ga", 0.0, 0.0, 0.1117], ["Ga", 0.1667, 0.3333, 0.1117], ["Ga", 0.3333, 0.6667, 0.1117], ["Ga", 0.3333, 0.1667, 0.1117], ["Ga", 0.5, 0.5, 0.1117], ["Ga", 0.6667, 0.8333, 0.1117], ["Ga", 0.5, 0.0, 0.1117], ["Ga", 0.6667, 0.3333, 0.1117], ["Ga", 0.8333, 0.6667, 0.1117], ["Ga", 0.8333, 0.1667, 0.1117], ["N", 0.1667, 0.6667, 0.1255], ["N", 0.3333, 1.0, 0.1255], ["N", 0.1667, 0.1667, 0.1255], ["N", 0.3333, 0.5, 0.1255], ["N", 0.5, 0.8333, 0.1255], ["N", 0.5, 0.3333, 0.1255], ["N", 0.6667, 0.6667, 0.1255], ["N", 0.8333, 1.0, 0.1255], ["N", 0.6667, 0.1667, 0.1255], ["N", 0.8333, 0.5, 0.1255], ["N", 0.0, 0.8333, 0.1255], ["N", 1.0, 0.3333, 0.1255], ["Ga", 0.1667, 0.6667, 0.1676], ["Ga", 0.3333, 1.0, 0.1676], ["Ga", 0.1667, 0.1667, 0.1676], ["Ga", 0.3333, 0.5, 0.1676], ["Ga", 0.5, 0.8333, 0.1676], ["Ga", 0.5, 0.3333, 0.1676], ["Ga", 0.6667, 0.6667, 0.1676], ["Ga", 0.8333, 1.0, 0.1676], ["Ga", 0.6667, 0.1667, 0.1676], ["Ga", 0.8333, 0.5, 0.1676], ["Ga", 0.0, 0.8333, 0.1676], ["Ga", 1.0, 0.3333, 0.1676], ["N", 0.0, 0.5, 0.1813], ["N", 0.1667, 0.8333, 0.1813], ["N", 0.0, 0.0, 0.1813], ["N", 0.1667, 0.3333, 0.1813], ["N", 0.3333, 0.6667, 0.1813], ["N", 0.3333, 0.1667, 0.1813], ["N", 0.5, 0.5, 0.1813], ["N", 0.6667, 0.8333, 0.1813], ["N", 0.5, 0.0, 0.1813], ["N", 0.6667, 0.3333, 0.1813], ["N", 0.8333, 0.6667, 0.1813], ["N", 0.8333, 0.1667, 0.1813], ["Ga", 0.0, 0.5, 0.2234], ["Ga", 0.1667, 0.8333, 0.2234], ["Ga", 0.0, 0.0, 0.2234], ["Ga", 0.1667, 0.3333, 0.2234], ["Ga", 0.3333, 0.6667, 0.2234], ["Ga", 0.3333, 0.1667, 0.2234], ["Ga", 0.5, 0.5, 0.2234], ["Ga", 0.6667, 0.8333, 0.2234], ["Ga", 0.5, 0.0, 0.2234], ["Ga", 0.6667, 0.3333, 0.2234], ["Ga", 0.8333, 0.6667, 0.2234], ["Ga", 0.8333, 0.1667, 0.2234], ["N", 0.1667, 0.6667, 0.2372], ["N", 0.3333, 1.0, 0.2372], ["N", 0.1667, 0.1667, 0.2372], ["N", 0.3333, 0.5, 0.2372], ["N", 0.5, 0.8333, 0.2372], ["N", 0.5, 0.3333, 0.2372], ["N", 0.6667, 0.6667, 0.2372], ["N", 0.8333, 1.0, 0.2372], ["N", 0.6667, 0.1667, 0.2372], ["N", 0.8333, 0.5, 0.2372], ["N", 0.0, 0.8333, 0.2372], ["N", 1.0, 0.3333, 0.2372], ["H", 0.3333, 1.0, 0.2591], ["H", 0.1667, 0.1667, 0.2591], ["H", 0.3333, 0.5, 0.2591], ["H", 0.5, 0.8333, 0.2591], ["H", 0.6667, 0.6667, 0.2591], ["H", 0.6667, 0.1667, 0.2591], ["H", 0.8333, 0.5, 0.2591], ["H", 0.0, 0.8333, 0.2591], ["H", 1.0, 0.3333, 0.2591], ["Hf", 0.4693, 0.3109, 0.6654], ["O", 0.2429, 0.7805, 0.7508], ["O", 0.8173, 0.9516, 0.9193], ["O", 0.2566, 0.9984, 0.8566], ["Hf", 0.8469, 0.8507, 0.6653], ["O", 0.7002, 0.9997, 0.8144], ["O", 0.4338, 0.1066, 0.7437], ["O", 0.8323, 0.1451, 0.9594], ["O", 0.6821, 0.1463, 0.9146], ["O", 0.3673, 0.2901, 0.8425], ["O", 0.4331, 0.0174, 0.8027], ["Ga", 0.3364, 0.4809, 0.6719], ["O", 0.3749, 0.771, 0.8579], ["O", 0.3461, 0.9906, 0.913], ["Hf", 0.4965, 0.158, 0.9358], ["O", 0.1421, 0.7591, 0.8927], ["Ga", 0.2445, 0.7817, 0.6629], ["O", 0.1816, 0.3961, 0.6429], ["Hf", 0.6896, 0.1937, 0.6683], ["O", 0.5197, 0.0071, 0.9609], ["O", 0.5476, 0.019, 0.6435], ["O", 0.1724, 0.5479, 0.7989], ["O", 0.0216, 0.1714, 0.8751], ["Ga", 0.5622, 0.2763, 0.733], ["O", 0.8819, 0.9723, 0.7591], ["Hf", 0.1283, 0.8818, 0.9248], ["O", 0.1037, 0.958, 0.7511], ["O", 0.9848, 0.9981, 0.6431], ["O", 0.8539, 0.2379, 0.8515], ["O", 0.5356, 0.0393, 0.8616], ["Hf", 0.3423, 0.4096, 0.7425], ["O", 0.4745, 0.4778, 0.6439], ["Hf", 0.9389, 0.617, 0.8798], ["O", 0.566, 0.2444, 0.6934], ["Hf", 0.9925, 0.3863, 0.8161], ["Hf", 0.7075, 0.525, 0.7697], ["O", 0.9967, 0.2953, 0.9192], ["O", 0.1816, 0.4568, 0.6964], ["O", 0.1552, 0.2434, 0.7486], ["Hf", 0.0308, 0.4127, 0.6667], ["O", 0.4443, 0.6604, 0.6869], ["O", 0.531, 0.4243, 0.7424], ["O", 0.6111, 0.901, 0.7545], ["Hf", 0.5141, 0.4117, 0.8746], ["O", 0.7476, 0.405, 0.7395], ["O", 0.6618, 0.0253, 0.6931], ["Hf", 0.003, 0.1123, 0.9304], ["O", 0.4897, 0.5807, 0.853], ["O", 0.3326, 0.1612, 0.6431], ["O", 0.1007, 0.6269, 0.6831], ["Hf", 0.914, 0.8231, 0.7346], ["O", 0.1458, 0.822, 0.8005], ["Ga", 0.836, 0.3108, 0.9377], ["O", 0.5651, 0.6068, 0.9084], ["O", 0.7323, 0.565, 0.8712], ["Hf", 0.6472, 0.9652, 0.9356], ["O", 0.9709, 0.5175, 0.6395], ["Hf", 0.2856, 0.9709, 0.7669], ["Hf", 0.7649, 0.0252, 0.7311], ["Hf", 0.0728, 0.6413, 0.7765], ["O", 0.902, 0.4678, 0.7931], ["O", 0.6833, 0.3073, 0.9585], ["O", 0.0106, 0.9867, 0.9602], ["O", 0.9887, 0.2032, 0.804], ["Hf", 0.1654, 0.4703, 0.9423], ["O", 0.0021, 0.5093, 0.8527], ["Hf", 0.3407, 0.534, 0.8164], ["O", 0.8294, 0.6786, 0.6422], ["O", 0.3581, 0.5914, 0.7432], ["O", 0.6727, 0.8329, 0.6446], ["O", 0.3694, 0.362, 0.6957], ["Hf", 0.8785, 0.0487, 0.8386], ["O", 0.266, 0.1217, 0.7914], ["Hf", 0.4538, 0.2112, 0.8146], ["O", 0.3532, 0.736, 0.6401], ["Hf", 0.427, 0.6564, 0.8877], ["O", 0.604, 0.3117, 0.847], ["O", 0.7616, 0.633, 0.9623], ["O", 0.3598, 0.8444, 0.6937], ["O", 0.7525, 0.8742, 0.862], ["O", 0.3558, 0.4241, 0.787], ["O", 0.8496, 0.2094, 0.7467], ["Ga", 0.9689, 0.6642, 0.6625], ["O", 0.6558, 0.8161, 0.9612], ["Ga", 0.3338, 0.9019, 0.8779], ["O", 0.3668, 0.1729, 0.961], ["O", 0.2244, 0.5294, 0.9009], ["Ga", 0.1066, 0.8999, 0.831], ["O", 0.9308, 0.7554, 0.693], ["O", 0.8682, 0.4125, 0.8994], ["O", 0.1257, 0.054, 0.9084], ["Hf", 0.6808, 0.8138, 0.783], ["O", 0.7129, 0.7045, 0.7508], ["O", 0.6437, 0.322, 0.6423], ["Hf", 0.2561, 0.6519, 0.7192], ["O", 0.9201, 0.7452, 0.9131], ["O", 0.6662, 0.6218, 0.8041], ["Ga", 0.8925, 0.3758, 0.7328], ["Hf", 0.5068, 0.9162, 0.8255], ["O", 0.9186, 0.6712, 0.7589], ["O", 0.0624, 0.5282, 0.7398], ["Hf", 0.201, 0.1616, 0.8695], ["Hf", 0.0787, 0.1106, 0.7788], ["O", 0.8458, 0.8792, 0.8113], ["O", 0.5589, 0.2886, 0.9011], ["O", 0.173, 0.4111, 0.8439], ["O", 0.1301, 0.8201, 0.6425], ["O", 0.1556, 0.3016, 0.9604], ["Hf", 0.7489, 0.7147, 0.8423], ["O", 0.8648, 0.3311, 0.6929], ["O", 0.3151, 0.6219, 0.9625], ["O", 0.589, 0.3374, 0.7889], ["O", 0.9941, 0.4647, 0.9595], ["O", 0.8606, 0.2275, 0.6434], ["Hf", 0.683, 0.2328, 0.8742], ["Hf", 0.7423, 0.7334, 0.9303], ["O", 0.951, 0.7506, 0.8474], ["O", 0.0732, 0.0508, 0.8328], ["O", 0.1521, 0.8149, 0.9611], ["O", 0.5077, 0.8299, 0.9094], ["Hf", 0.0409, 0.3731, 0.8779], ["Hf", 0.5252, 0.8493, 0.6704], ["O", 0.8355, 0.9193, 0.7043], ["O", 0.487, 0.7383, 0.8056], ["O", 0.3257, 0.3305, 0.8935]]}, "definitions": "The barrier for holes is the channel's valence edge less the insulator's, and that for electrons is the insulator's conduction edge less the channel's. By our own rule, the glass's valence edge passes over one filled level for every 20 anions, which in oxides usually puts it 0.2 to 0.7 eV under the highest, and with nitrogen can put it further. Its conduction edge passes over up to as many empty levels that are spread over fewer than ten atoms.", "run_times": ["r²SCAN and HSE06 on the channel's crystal (4 atoms): 11 s on 16 vCPUs (Intel Xeon).", "melt, quench and vibrations of the glass with PET-MAD, 6 runs (116 atoms): 2,748 to 3,529 s each on 4 vCPUs (AMD EPYC).", "r²SCAN relaxation of the glass in the DFT code, 6 runs (116 atoms): 183 to 1,103 s each on 16 vCPUs (AMD EPYC).", "levels of the glass in the DFT code, once with HSE06 and twice with dielectric-dependent PBE0, 6 runs (116 atoms): 951 to 1,694 s each on 16 vCPUs (AMD EPYC).", "melt and quench of the insulator on the channel with PET-MAD, 10 runs (293 atoms): 785 to 4,242 s each on 16 vCPUs (AMD EPYC, Intel Xeon).", "r²SCAN relaxation of the stack in the DFT code, 10 runs (383 atoms): 478 to 972 s each on 16 vCPUs (AMD EPYC)."]}